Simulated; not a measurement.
{"formula": "Ba2Ca6Pt", "space_group": "Fm-3m", "property": "Bader charges", "method": {"name": "r²SCAN, with Bader's analysis of the density", "program": "our DFT code", "known_error": "In our tests on over 100 crystals, our DFT code's and VASP's mean charges of an element differed by 0.01 e in the median, and by about 0.3 e at most, in perchlorates, where our DFT code's match a calculation with all the electrons."}, "notes": ["A Bader charge is not an oxidation state: in a salt it's usually smaller, and in an alloy it also counts how the atoms share the space.", "Our own script averages the atoms' charges, and gives any maximum of the density on a bond between two like atoms of a non-metal or metalloid to those atoms.", "Electrons between the atoms, as in an electride, count as an atom's unless the density has a maximum there.", "The values leave out spin–orbit coupling."], "caution": "The crystal's structure or ground state is in some doubt; see the notes after the results.", "structure": {"cell": {"a": 11.628}, "sites": [["Ba", "8c", 0.25, 0.25, 0.25], ["Ca", "24e", 0.2438, 0, 0], ["Pt", "4a", 0, 0, 0]], "relaxed_in": "r²SCAN", "starting_structure": "a calculated one from the Alexandria database"}, "values": {"mean_charges_e": {"Ba": 0.63, "Ca": 0.37, "Pt": -3.48}, "mean_basin_volumes_Å3": {"Ba": 44.6, "Ca": 39.5, "Pt": 66.8}}, "ground_state": {"method": "r²SCAN", "program": "our DFT code", "energy_above_hull_meV_per_atom": 15, "magnetic_order": "ferromagnetic"}, "notes_on_the_results": {"notes": ["The remaining notes are on the crystal's structure and ground state.", "DFT often gives a metal weak moments that the real one lacks, so this one's may not be real."]}, "run_times": {"this_property": ["Our DFT code, r²SCAN single point with Bader charges (9 atoms, 6×6×6 k-mesh, spin-polarised): 67 s on 4 vCPUs (AMD EPYC)."]}}